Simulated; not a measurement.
{"formula": "Sr3BiP", "space_group": "Pm-3m", "property": "spin–orbit splittings at the band edges", "method": {"name": "r²SCAN with spin–orbit coupling", "program": "dft", "known_error": "In our tests on 11 semiconductors with no atom heavier than tellurium, r²SCAN's split-off energies were typically 5% under the measured ones (in Carrier and Wei, arXiv:cond-mat/0403409), while its gaps are usually too narrow, and its spin splittings have had only one test against measurement (Sakano et al., arXiv:1205.3005)."}, "notes": ["The bands, and so the gap, were made self-consistent with spin–orbit coupling, with no atom moved.", "The crystal has an inversion, which with time reversal keeps every level twofold, so no band's spins are split.", "The ground state's gap with the coupling is from another run, whose band edges were sought in another way.", "The remaining notes are on the crystal's structure and ground state.", "Without spin–orbit coupling, the gap in r²SCAN+rVV10 of a compound of Pb, Bi or Po can be far wider than the real one, as it is in PbTe and Bi₂Te₃.", "With spin–orbit coupling a gap in r²SCAN+rVV10 is usually too narrow, so it needn't be nearer the real one than the gap without."], "caution": "Some of these results are doubtful; see the notes after them.", "structure": {"cell": {"a": 5.73}, "sites": [["Sr", "3c", 0, 0.5, 0.5], ["Bi", "1a", 0, 0, 0], ["P", "1b", 0.5, 0.5, 0.5]], "relaxed_in": "r²SCAN+rVV10", "starting_structure": "a calculated one from the Materials Project"}, "values": {"r²SCAN_gap_without_the_coupling_eV": 0.43, "r²SCAN_gap_with_the_coupling_eV": 0.06, "valence_top_at": "Γ", "conduction_bottom_at": "Γ", "valence_spin_splitting_meV": 0, "valence_spin_splitting_coefficient_α_eV_Å": 0, "conduction_spin_splitting_meV": 0, "conduction_spin_splitting_coefficient_α_eV_Å": 0}, "ground_state": {"method": "r²SCAN+rVV10", "program": "dft", "energy_above_hull_meV_per_atom": 116, "magnetic_order": "none"}, "notes_on_the_results": {"notes": ["In so narrow a gap the coupling may have inverted the bands, which this calculation doesn't check.", "Without the coupling, the valence edge at Γ is a threefold level. With it, the edge there is fourfold, counting spins, and a twofold level lies 1.00 eV lower. That is large beside the gap at that point, which is 61 meV with the coupling and 428 meV without it. So the bands are near an inversion, and it isn't counted as a split-off energy.", "Without the coupling, the conduction edge isn't a threefold level that lies clear of the other bands, so it gets no split-off energy.", "The remaining notes are on the crystal's structure and ground state.", "The crystal lies 116 meV per atom above another structure of this formula, one built by analogy with a form of Ca₃BiP, in space group Pnma."]}, "run_times": {"this_property": ["r²SCAN single point, 2 runs (5 atoms): 5 s (54 k-points) and 6 s (256 k-points) on 4 vCPUs (AMD EPYC).", "r²SCAN single point with band energies, 2 runs (5 atoms, 128 k-points): 6 s (bands at 2 k-points) and 9 s (bands at 48 k-points) on 4 vCPUs (AMD EPYC).", "r²SCAN+SOC single point with band energies (5 atoms, 5×5×5 k-mesh, with a search for the band edges over many further k-points): 5 s on 16 vCPUs (AMD EPYC).", "Together these used 3.1 vCPU-minutes."]}}